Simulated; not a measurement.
{"formula": "Ca2MgSn9", "space_group": "P4/mmm", "property": "plasma frequency and Fermi velocity", "method": {"name": "r²SCAN", "program": "The DFT code and BoltzTraP2 26.3.1", "known_error": "In our tests on 28 metals, its plasma frequencies missed the measured ones by 13% in the median and were mostly too high, most of all in the magnets Fe and FeSn, at 1.7 and 2.6 times the measured."}, "notes": ["BoltzTraP2 interpolated the bands from 8190 irreducible k-points. The sums over the Fermi surface are at 300 K, without spin–orbit coupling. The plasma frequency is Drude's, unscreened. All electrons are taken to have one mean free path λ, which isn't calculated. Correlations that make electrons heavier are left out.", "The remaining notes are on the crystal's structure and ground state.", "r²SCAN puts grey tin, the reference for Sn, about 0.1 eV per atom too far below white tin, the metal (against the real difference in Mehl et al., arXiv:2010.07168). So a metal's formation energy can be about 0.1 eV too high for each Sn atom, as our fit to measured intermetallics also finds, with a wide scatter. That changes its energy above the hull only where elemental Sn is a competing phase."], "values": {"plasma_frequency_eV": 4.91, "rms_fermi_velocity_1e5_m_per_s": 8.34, "resistivity_times_mean_free_path_1e-16_ohm_m2": 19.0, "lowest_plasma_frequency_eV": 4.88, "highest_plasma_frequency_eV": 4.96, "resistivity_times_mean_free_path_along_best_axis_1e-16_ohm_m2": 19.0, "resistivity_times_mean_free_path_along_worst_axis_1e-16_ohm_m2": 19.1}, "structure": {"cell": {"a": 4.731, "c": 14.089}, "sites": [["Ca", "2g", 0, 0, 0.333], ["Mg", "1a", 0, 0, 0], ["Sn", "1c", 0.5, 0.5, 0], ["Sn", "2e", 0, 0.5, 0.5], ["Sn", "2h", 0.5, 0.5, 0.3296], ["Sn", "4i", 0, 0.5, 0.1593]], "relaxed_in": "r²SCAN", "starting_structure": "a calculated one from the Alexandria database"}, "ground_state": {"method": "r²SCAN", "program": "dft", "energy_above_hull_meV_per_atom": 107, "magnetic_order": "none"}, "notes_on_the_results": {"notes": ["The plasma frequency is 4.88 eV in the ab plane and 4.96 along c, with a root mean square of 4.91. On their own k-mesh, these sums have 0.35 states per eV and atom at the Fermi level.", "The resistivity times λ is 19.0 × 10⁻¹⁶ Ω m² in the ab plane and 19.1 along c, with a harmonic mean of 19.0."]}, "run_times": {"this_property": ["r²SCAN single point with band energies (12 atoms, 144 k-points, bands at 40 k-points): 19 s on 4 vCPUs (AMD EPYC).", "r²SCAN single point with band energies, 16 runs (12 atoms, 144 k-points): from 14 s (bands at 84 k-points) to 1.7 min (bands at 2,047 k-points) on 16 vCPUs (AMD EPYC), summing to 13 min.", "BoltzTraP2, band interpolation and Boltzmann transport, 6 runs (12 atoms, 7 bands): from 7 s (40 irreducible k-points) to 74 s (2,940 irreducible k-points) on 4 vCPUs (AMD EPYC), summing to 2.3 min.", "BoltzTraP2, band interpolation and Boltzmann transport (12 atoms, 7 bands, 8,190 irreducible k-points): 4.9 min on 32 vCPUs (Intel Xeon).", "Together these used 6.3 vCPU-hours."]}}